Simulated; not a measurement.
{"formula": "C14H12N4", "space_group": "P-1", "property": "effective masses", "method": {"name": "r²SCAN+rVV10 without spin–orbit coupling or phonons, as the bare bands' conductivity masses, averaged over each edge's carriers at 300 K", "program": "The DFT code and BoltzTraP2 26.3.1"}, "notes": ["A carrier's mass is the harmonic mean over directions.", "The distance to the next band is the least at one k-point, among the states within 0.1 eV of the edge.", "Values are capped at 50 mₑ. A heavier mass is only rough, and the interpolation's noise can make it far too light.", "Coordinates of k are in the reciprocal axes of the conventional cell.", "The remaining notes are on the crystal's structure and ground state.", "In a crystal of molecules, the gap in r²SCAN+rVV10 was typically 35 to 45% narrower than by G₀W₀ in our tests."], "structure": {"cell": {"a": 4.238, "b": 11.594, "c": 11.907, "alpha": 98.08, "beta": 98.97, "gamma": 92.93}, "sites": [["C", "2i", 0.0126, 0.3699, 0.2355], ["C", "2i", 0.0756, 0.1887, 0.7003], ["C", "2i", 0.1671, 0.4556, 0.3256], ["C", "2i", 0.1425, 0.1661, 0.8125], ["C", "2i", 0.1826, 0.1139, 0.6149], ["C", "2i", 0.2053, 0.7233, 0.7434], ["C", "2i", 0.2548, 0.4572, 0.1047], ["C", "2i", 0.2593, 0.7243, 0.63], ["C", "2i", 0.3681, 0.5431, 0.3016], ["C", "2i", 0.3477, 0.0195, 0.645], ["C", "2i", 0.3715, 0.8106, 0.8282], ["C", "2i", 0.4125, 0.545, 0.1882], ["C", "2i", 0.405, 0.0036, 0.7601], ["C", "2i", 0.4105, 0.0961, 0.2022], ["H", "2i", 0.0562, 0.7375, 0.3207], ["H", "2i", 0.0674, 0.2234, 0.8824], ["H", "2i", 0.1296, 0.4522, 0.413], ["H", "2i", 0.1375, 0.1303, 0.5267], ["H", "2i", 0.1889, 0.7528, 0.9557], ["H", "2i", 0.2315, 0.0628, 0.1266], ["H", "2i", 0.2824, 0.4543, 0.0153], ["H", "2i", 0.2855, 0.1332, 0.2706], ["H", "2i", 0.4337, 0.9585, 0.5812], ["H", "2i", 0.4754, 0.876, 1.0011], ["H", "2i", 0.4867, 0.6095, 0.3706], ["H", "2i", 0.4309, 0.388, 0.8339], ["N", "2i", 0.0604, 0.3718, 0.1263], ["N", "2i", 0.3058, 0.7253, 0.5364], ["N", "2i", 0.3036, 0.076, 0.8426], ["N", "2i", 0.3373, 0.818, 0.9376]], "relaxed_in": "r²SCAN+rVV10", "starting_structure": "a measured one from the Crystallography Open Database"}, "values": {"electron_mass_mₑ": 4.9, "electron_masses_by_direction_mₑ": {"at 19° from the normal to the ab plane": 2.6, "at 18° from a": 4.8, "at 2° from the normal to the ac plane": "over 50"}, "electron_density_of_states_mass_mₑ": 4.6, "effective_density_of_conduction_states_at_300_K_per_cm3": 2.5e+20, "conduction_bottom_at": "zone-boundary point k = (0.5, −0.5, 0)", "distance_to_the_next_conduction_band_eV": 0.01, "hole_mass_mₑ": 7.4, "hole_masses_by_direction_mₑ": {"along a": 2.6, "at 16° from [01−1]": "over 50", "at 16° from [111]": "over 50"}, "hole_density_of_states_mass_mₑ": 7.2, "effective_density_of_valence_states_at_300_K_per_cm3": 4.9e+20, "valence_top_at": "zone-boundary point k = (0.5, 0, 0)", "distance_to_the_next_valence_band_eV": 0.0}, "ground_state": {"method": "r²SCAN+rVV10", "program": "dft", "energy_above_hull_meV_per_atom": 212, "magnetic_order": "none"}, "notes_on_the_results": {"notes": ["The conduction band comes within 0.02 eV of its bottom at the zone-boundary point k = (0.5, 0, 0) too.", "Electrons, whose edge lies at the zone-boundary point k = (0.5, −0.5, 0): 2.62 mₑ at 19° from the normal to the ab plane, 4.80 at 18° from a and 58 at 2° from the normal to the ac plane, with a harmonic mean of 4.94. Their band comes within 0.02 eV of that edge at the zone-boundary point k = (0.5, 0, 0), where the gap counts as direct. Their density-of-states mass, with all bands and valleys, is 4.64 mₑ. At the edge's own wavevector, the next band lies 0.21 eV higher. Among the states within 0.1 eV of the edge, that vertical distance falls to about 0.01 eV.", "Holes, whose edge lies at the zone-boundary point k = (0.5, 0, 0): 2.63 mₑ along a, 67 at 16° from [01−1] and 94 at 16° from [111], with a harmonic mean of 7.39. Their density-of-states mass, with all bands and valleys, is 7.25 mₑ. At the edge's own wavevector, the next band lies 0.04 eV lower. Among the states within 0.1 eV of the edge, that vertical distance falls to zero.", "The remaining notes are on the crystal's structure and ground state.", "Its volume ends 7% smaller than in the measured structure from which it began. The calculation leaves out thermal and zero-point expansion."], "on_the_method": {"known_error": "We have no test on crystals of molecules or on bands as narrow as its electrons' and holes', whose masses depend strongly on the functional, and whose real carriers often hop as small polarons."}}, "run_times": {"this_property": ["r²SCAN+rVV10 single point with band energies, 5 runs (60 atoms, 20 k-points): from 10 s (bands at 55 k-points) to 75 s (bands at 320 k-points) on 16 vCPUs, summing to 3.4 min.", "BoltzTraP2, band interpolation and Boltzmann transport (60 atoms, 8 bands, 368 irreducible k-points): 5 s on 4 vCPUs (Intel Xeon).", "Together these used 54 vCPU-minutes."]}}